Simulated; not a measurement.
{"formula": "La2Pd3Ge5", "space_group": "Ibam", "property": "plasma frequency and Fermi velocity", "method": {"name": "r²SCAN", "program": "The DFT code and BoltzTraP2 26.3.1", "known_error": "In our tests on 28 metals, its plasma frequencies missed the measured ones by 13% in the median and were mostly too high, most of all in the magnets Fe and FeSn, at 1.7 and 2.6 times the measured."}, "notes": ["BoltzTraP2 interpolated the bands from 1718 irreducible k-points. The sums over the Fermi surface are at 300 K, without spin–orbit coupling. The plasma frequency is Drude's, unscreened. All electrons are taken to have one mean free path λ, which isn't calculated. Correlations that make electrons heavier are left out."], "values": {"plasma_frequency_eV": 3.07, "rms_fermi_velocity_1e5_m_per_s": 4.3, "resistivity_times_mean_free_path_1e-16_ohm_m2": 25.0, "lowest_plasma_frequency_eV": 2.28, "highest_plasma_frequency_eV": 3.62, "resistivity_times_mean_free_path_along_best_axis_1e-16_ohm_m2": 19.3, "resistivity_times_mean_free_path_along_worst_axis_1e-16_ohm_m2": 42.6}, "structure": {"cell": {"a": 10.229, "b": 12.24, "c": 6.252}, "sites": [["La", "8j", 0.2332, 0.3712, 0], ["Pd", "4a", 0, 0, 0.25], ["Pd", "8j", 0.1094, 0.6389, 0], ["Ge", "4b", 0.5, 0, 0.25], ["Ge", "8g", 0, 0.2273, 0.25], ["Ge", "8j", 0.1511, 0.1083, 0]], "relaxed_in": "r²SCAN", "starting_structure": "a calculated one from the Open Quantum Materials Database"}, "ground_state": {"method": "r²SCAN", "program": "dft", "energy_above_hull_meV_per_atom": 0, "magnetic_order": "none"}, "notes_on_the_results": {"notes": ["The plasma frequency is 3.62 eV along c, 3.17 along b and 2.28 along a, with a root mean square of 3.07.", "The resistivity times λ is 19.3 × 10⁻¹⁶ Ω m² along c, 22.4 along b and 42.6 along a, with a harmonic mean of 25.0."]}, "run_times": {"this_property": ["r²SCAN single point with band energies, 10 runs (20 atoms, 144 k-points): from 21 s (bands at 51 k-points) to 2.5 min (bands at 859 k-points) on 16 vCPUs (AMD EPYC), summing to 12 min.", "BoltzTraP2, band interpolation and Boltzmann transport, 5 runs (20 atoms, 6 bands): from 2 s (51 irreducible k-points) to 13 s (1,718 irreducible k-points) on 4 vCPUs (AMD EPYC), summing to 24 s.", "Together these used 3.2 vCPU-hours."]}}